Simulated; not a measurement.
{"material": "amorphous SiO₂/largely crystalline HfO₂ with an oxide layer of 75% Ti and 25% Be", "family": "dipole layers between amorphous silica and largely crystalline hafnia", "design": {"dopant": "Ti", "codopant": "Be", "share": 25}, "added_cations_1e14_per_cm2": {"Be": 1.81, "Ti": 5.44}, "method": "Learned potentials made this structure. NEP89 quenched the two films, and PET-MAD relaxed them, and then, with every mass set to 25 u, melted the middle of the stack at 5000 K, held it at 3200 K for 4.5 ps, cooled it to 1400 K in 9 ps and then to 100 K, and relaxed it. r²SCAN at 500 eV (PAW, Γ point, dipole correction) then relaxed it for up to 12 steps, towards 0.12 eV/Å. Atoms tagged 0 stayed where the potentials put them, and those tagged 2 moved as one body. The undoped stacks' and crystalline oxides' values were calculated beforehand in the DFT code, with the same PAW files. A threshold shift is the vacuum step of a blank, which is the same stack with a layer of HfO₂, less this stack's.", "check_against_measurements": "This method missed its check: for six elements, differences between mean shifts were 0.32 V off, where 0.25 was allowed and predicting no change gives 0.44. That supports a large change's direction, and not its size. The other quantities are unchecked. No measured shift was compared for Be. Measured with Ti alone, in other stacks: about +0.25 V for 1 nm of its oxide (Maeng et al., Applied Physics Letters 96, 082905, 2010).", "limits": "There is no silicon channel, gate metal or fixed charge, and the layer was put at the interface by hand. The potentials have no explicit long-range electrostatics. PET-MAD's energies favour large dipoles more than r²SCAN's do, so it probably exaggerates differences between layers. The slab's free faces can set its gap. The melt's height is fixed by an assumed volume for each oxide, which the added thickness mostly repeats.", "note": "This is one small glass. Its step scatters from glass to glass by 0.6 to 1.2 V, depending on the layer, so only the mean of many is a prediction. A state's shares are as the DFT code divides it among the atoms, and another division would give other shares.", "zero_of_the_shifts": "The blank only adds HfO₂ to HfO₂, which should shift nothing, yet its vacuum step lies 0.26 ± 0.05 V from that of the stack with no layer, for an unknown cause. So the zero of these shifts is unsure by about that much, and those from the blank were mostly more negative than the measured ones. This layer's mean shift is negative from the blank and positive from the stack with no layer, so the calculation doesn't show which way it moves a threshold.", "threshold_shift_of_all_cells_V": {"mean": -0.066, "standard_error": 0.066, "cells": 126, "mean_from_the_stack_with_no_layer": 0.199}, "r2SCAN": {"vacuum_step_hafnia_less_silica_eV": -1.089, "slab_gap_eV": 3.331, "highest_filled_state_shares": {"O": 0.94, "Si": 0.0, "Hf": 0.06, "Be": 0.0, "Ti": 0.0}, "lowest_empty_state_shares": {"O": 0.19, "Si": 0.01, "Hf": 0.02, "Be": 0.0, "Ti": 0.78}, "threshold_shift_V": -0.53, "largest_force_left_eV_per_angstrom": 0.11, "dopants": {"Be": {"effective_coordination_number": 2.79, "oxygen_bond_angstrom": 1.529, "share_of_its_oxygens_on_Si": 0.67, "share_of_its_oxygens_on_Hf": 0.17}, "Ti": {"effective_coordination_number": 4.53, "oxygen_bond_angstrom": 1.88, "share_of_its_oxygens_on_Si": 0.33, "share_of_its_oxygens_on_Hf": 0.54}}, "Si_O_Si_bridges": 43, "oxygens_on_one_Si": 10, "O_O_bonds": 0}, "structure_from_the_learned_potentials": {"cell_angstrom": [10.5, 10.5, 29.0], "elements": "O O O O O O Si Si O Si Si O Si Si O O O Si O O O O O Si O Si O O O O O O Si O O Si Si Si O Si O O O O Si O O O Si O O Si Si Si O Si O O O Si O Si O O O Si O O O Si O O O Hf O Hf O O Hf O O O O O Hf Hf O O O O O O Hf O Hf O O O O Hf O O O O O O Hf Hf Hf Hf O O Hf O O O Hf Hf O O O Hf O O O Hf Hf Hf O Hf O O O Hf Hf O O Hf O O O O O Hf Be O Ti Ti O Be O O O Ti Ti O O O Ti O O O O Ti O O", "tags": "0100101101011100000011111000011001011101100101010000111000100011111111112112211222121222121121121111222111121211222221222121222221211211121121111111111111111111111111", "positions_angstrom": [[6.141, 8.973, 7.542], [0.182, 5.585, 11.212], [9.391, 1.949, 9.302], [10.166, 5.298, 6.496], [0.799, 7.799, 10.153], [6.963, 2.756, 8.654], [8.327, 3.201, 9.426], [0.493, 8.632, 13.959], [1.742, 6.793, 5.724], [4.667, 8.597, 10.582], [8.683, 5.002, 7.102], [8.991, 0.149, 11.314], [8.515, 3.193, 12.515], [3.483, 9.576, 13.374], [5.403, 3.307, 6.697], [3.148, 7.397, 7.901], [1.824, 9.548, 8.225], [3.17, 6.574, 6.496], [3.683, 3.306, 8.674], [4.172, 9.455, 9.291], [6.279, 8.634, 10.84], [10.05, 9.919, 13.713], [8.755, 7.498, 11.157], [3.405, 3.385, 10.305], [4.273, 7.047, 10.353], [0.199, 6.823, 6.246], [8.494, 9.266, 6.818], [4.538, 7.1, 5.768], [6.724, 8.22, 5.247], [3.897, 1.954, 10.899], [10.064, 3.546, 12.505], [7.877, 6.436, 6.881], [0.592, 8.653, 8.812], [1.929, 3.707, 10.976], [10.077, 9.801, 9.295], [9.046, 0.4, 9.728], [10.344, 7.152, 11.291], [7.174, 4.686, 14.908], [7.638, 0.006, 9.056], [7.165, 7.415, 11.525], [2.966, 4.349, 15.962], [3.407, 5.007, 6.748], [8.854, 4.558, 8.675], [1.474, 4.717, 13.531], [5.357, 8.448, 6.185], [7.495, 3.829, 13.555], [4.016, 9.436, 6.527], [3.309, 0.737, 13.151], [8.147, 7.855, 6.036], [7.968, 3.675, 6.416], [6.979, 1.038, 6.709], [7.304, 10.127, 7.53], [4.414, 1.81, 12.422], [5.194, 5.739, 10.152], [7.43, 9.904, 13.594], [4.506, 4.257, 7.663], [0.11, 7.644, 7.648], [5.345, 5.358, 8.577], [5.589, 5.049, 14.733], [3.329, 9.028, 7.975], [9.567, 7.525, 5.268], [6.842, 2.643, 7.044], [7.964, 3.34, 11.002], [1.719, 8.081, 18.015], [3.847, 9.051, 11.905], [9.84, 0.571, 12.625], [4.417, 4.525, 10.857], [0.376, 7.644, 12.709], [6.635, 6.032, 10.82], [0.878, 4.395, 12.044], [10.422, 7.85, 15.242], [2.068, 9.091, 13.97], [10.444, 3.686, 23.752], [3.405, 9.282, 18.375], [10.465, 7.852, 19.864], [10.443, 10.376, 22.226], [5.193, 9.258, 21.939], [6.962, 5.352, 19.982], [5.258, 6.793, 19.519], [5.192, 6.536, 21.74], [5.194, 4.006, 21.93], [6.941, 3.687, 23.749], [5.532, 3.03, 18.537], [8.693, 9.261, 21.933], [5.095, 1.435, 19.669], [6.943, 5.125, 22.22], [10.445, 6.492, 23.691], [10.441, 1.243, 23.703], [3.474, 2.748, 20.078], [1.692, 9.256, 21.934], [10.314, 5.302, 20.029], [3.542, 5.393, 20.069], [1.692, 7.784, 23.323], [3.518, 0.079, 20.094], [3.567, 4.092, 18.466], [8.694, 4.011, 21.937], [7.079, 7.9, 19.483], [1.714, 2.188, 14.689], [8.272, 3.07, 18.7], [7.175, 8.922, 17.619], [5.201, 1.285, 21.742], [8.693, 6.539, 21.737], [3.44, 8.932, 23.753], [6.898, 0.617, 20.116], [8.551, 10.338, 18.28], [8.593, 1.632, 13.129], [1.486, 1.177, 16.476], [1.693, 2.537, 23.328], [8.764, 6.723, 19.603], [5.192, 7.785, 23.326], [3.122, 10.345, 16.252], [8.649, 5.5, 17.898], [10.445, 5.123, 22.22], [3.444, 6.49, 23.695], [1.697, 6.533, 21.737], [10.441, 8.934, 23.75], [3.443, 10.37, 22.225], [0.013, 9.379, 18.319], [6.942, 6.493, 23.694], [6.943, 8.934, 23.752], [8.694, 1.291, 21.742], [1.822, 1.588, 19.69], [1.695, 4.004, 21.933], [1.733, 0.093, 18.373], [3.444, 3.684, 23.75], [3.444, 5.122, 22.22], [8.692, 7.789, 23.322], [5.194, 2.539, 23.324], [3.446, 1.242, 23.695], [8.767, 1.323, 19.613], [1.689, 1.284, 21.745], [3.466, 7.854, 19.825], [7.466, 7.821, 15.918], [6.943, 10.376, 22.227], [10.26, 4.178, 18.144], [9.105, 7.901, 17.732], [0.283, 2.944, 16.572], [8.693, 2.538, 23.329], [4.911, 0.361, 17.966], [10.42, 0.114, 20.092], [6.947, 1.244, 23.702], [1.696, 5.026, 18.373], [6.474, 10.087, 16.072], [1.696, 6.704, 19.586], [1.84, 1.461, 13.363], [0.082, 10.365, 16.538], [4.847, 0.418, 16.093], [9.287, 6.741, 16.112], [7.156, 3.949, 16.361], [7.187, 0.78, 13.075], [0.183, 5.376, 16.227], [5.19, 5.423, 18.018], [6.794, 7.408, 13.101], [1.233, 4.117, 15.307], [4.345, 3.739, 14.873], [8.382, 5.744, 14.897], [5.895, 1.331, 12.599], [4.9, 2.17, 15.579], [6.911, 4.266, 18.165], [0.108, 2.559, 19.378], [0.772, 1.188, 12.343], [5.158, 8.261, 17.939], [2.528, 2.389, 17.848], [6.59, 8.694, 14.458], [4.022, 3.182, 13.189], [4.73, 9.385, 14.39]]}, "structure_after_r2SCAN": {"cell_angstrom": [10.5, 10.5, 29.0], "elements": "O O O O O O Si Si O Si Si O Si Si O O O Si O O O O O Si O Si O O O O O O Si O O Si Si Si O Si O O O O Si O O O Si O O Si Si Si O Si O O O Si O Si O O O Si O O O Si O O O Hf O Hf O O Hf O O O O O Hf Hf O O O O O O Hf O Hf O O O O Hf O O O O O O Hf Hf Hf Hf O O Hf O O O Hf Hf O O O Hf O O O Hf Hf Hf O Hf O O O Hf Hf O O Hf O O O O O Hf Be O Ti Ti O Be O O O Ti Ti O O O Ti O O O O Ti O O", "tags": "0100101101011100000011111000011001011101100101010000111000100011111111112112211222121222121121121111222111121211222221222121222221211211121121111111111111111111111111", "positions_angstrom": [[6.141, 8.973, 7.542], [0.247, 5.634, 11.234], [9.391, 1.949, 9.302], [10.166, 5.298, 6.496], [0.842, 7.82, 10.149], [6.963, 2.756, 8.654], [8.332, 3.201, 9.431], [0.672, 8.724, 13.956], [1.742, 6.793, 5.724], [4.729, 8.618, 10.572], [8.683, 5.002, 7.102], [9.082, 0.212, 11.322], [8.635, 3.218, 12.511], [3.665, 9.641, 13.377], [5.403, 3.307, 6.697], [3.148, 7.397, 7.901], [1.824, 9.548, 8.225], [3.17, 6.574, 6.496], [3.683, 3.306, 8.674], [4.172, 9.455, 9.291], [6.346, 8.644, 10.813], [10.183, 9.976, 13.712], [8.829, 7.53, 11.195], [3.473, 3.397, 10.307], [4.334, 7.068, 10.356], [0.199, 6.823, 6.246], [8.494, 9.266, 6.818], [4.538, 7.1, 5.768], [6.724, 8.22, 5.247], [4.007, 1.986, 10.907], [10.185, 3.548, 12.456], [7.877, 6.436, 6.881], [0.592, 8.653, 8.812], [2.003, 3.723, 10.961], [10.077, 9.801, 9.295], [9.054, 0.404, 9.727], [10.421, 7.198, 11.327], [7.422, 4.843, 14.888], [7.638, 0.006, 9.056], [7.229, 7.432, 11.513], [3.2, 4.518, 15.851], [3.407, 5.007, 6.748], [8.854, 4.558, 8.675], [1.598, 4.801, 13.478], [5.357, 8.448, 6.185], [7.69, 3.909, 13.581], [4.016, 9.436, 6.527], [3.492, 0.803, 13.164], [8.147, 7.855, 6.036], [7.968, 3.675, 6.416], [6.979, 1.038, 6.709], [7.304, 10.127, 7.53], [4.585, 1.864, 12.411], [5.249, 5.759, 10.148], [7.589, 9.872, 13.459], [4.506, 4.257, 7.663], [0.11, 7.644, 7.648], [5.345, 5.358, 8.577], [5.839, 5.22, 14.724], [3.329, 9.028, 7.975], [9.567, 7.525, 5.268], [6.842, 2.643, 7.044], [8.018, 3.35, 11.017], [2.076, 8.283, 17.977], [3.941, 9.104, 11.895], [9.975, 0.622, 12.617], [4.482, 4.542, 10.85], [0.513, 7.73, 12.708], [6.704, 6.055, 10.786], [0.973, 4.437, 12.023], [10.676, 7.956, 15.268], [2.24, 9.19, 13.98], [10.807, 3.94, 23.711], [3.747, 9.487, 18.344], [10.81, 8.08, 19.813], [10.805, 10.63, 22.186], [5.556, 9.512, 21.899], [7.314, 5.596, 19.944], [5.602, 7.024, 19.478], [5.555, 6.79, 21.7], [5.556, 4.26, 21.89], [7.304, 3.941, 23.709], [5.889, 3.244, 18.531], [9.055, 9.515, 21.893], [5.456, 1.649, 19.638], [7.306, 5.379, 22.18], [10.808, 6.746, 23.651], [10.803, 1.497, 23.663], [3.826, 2.978, 20.065], [2.055, 9.51, 21.894], [10.662, 5.54, 19.974], [3.897, 5.632, 20.032], [2.055, 8.038, 23.283], [3.879, 0.313, 20.045], [3.923, 4.295, 18.466], [9.056, 4.265, 21.897], [7.416, 8.146, 19.437], [1.925, 2.298, 14.623], [8.626, 3.308, 18.696], [7.504, 9.162, 17.566], [5.563, 1.539, 21.702], [9.056, 6.793, 21.697], [3.803, 9.186, 23.713], [7.259, 0.829, 20.078], [8.899, 10.585, 18.203], [8.723, 1.667, 13.145], [1.842, 1.355, 16.441], [2.056, 2.791, 23.288], [9.099, 6.972, 19.566], [5.555, 8.039, 23.286], [3.482, 10.528, 16.232], [8.964, 5.732, 17.858], [10.808, 5.377, 22.18], [3.806, 6.744, 23.655], [2.06, 6.787, 21.697], [10.804, 9.188, 23.71], [3.806, 10.624, 22.185], [0.35, 9.586, 18.261], [7.305, 6.747, 23.654], [7.306, 9.188, 23.712], [9.057, 1.545, 21.702], [2.18, 1.804, 19.649], [2.058, 4.258, 21.893], [2.067, 0.293, 18.343], [3.807, 3.938, 23.71], [3.807, 5.376, 22.18], [9.055, 8.043, 23.282], [5.557, 2.793, 23.284], [3.808, 1.496, 23.654], [9.123, 1.545, 19.57], [2.052, 1.538, 21.705], [3.81, 8.087, 19.802], [7.717, 7.951, 15.916], [7.306, 10.63, 22.187], [10.596, 4.396, 18.133], [9.406, 8.129, 17.693], [0.64, 3.096, 16.601], [9.056, 2.792, 23.288], [5.313, 0.555, 17.933], [10.763, 0.337, 20.044], [7.31, 1.498, 23.662], [2.056, 5.233, 18.337], [6.773, 10.237, 15.957], [2.046, 6.921, 19.54], [2.002, 1.519, 13.327], [0.466, 10.517, 16.464], [5.189, 0.626, 16.078], [9.5, 6.87, 16.115], [7.465, 4.144, 16.352], [7.354, 0.771, 12.995], [0.424, 5.501, 16.21], [5.537, 5.636, 17.991], [6.862, 7.407, 13.091], [1.458, 4.248, 15.27], [4.595, 3.903, 14.814], [8.631, 5.899, 14.828], [6.058, 1.346, 12.55], [5.208, 2.382, 15.573], [7.247, 4.49, 18.155], [0.468, 2.776, 19.344], [0.918, 1.212, 12.331], [5.488, 8.465, 17.896], [2.925, 2.571, 17.819], [6.766, 8.726, 14.42], [4.263, 3.258, 13.161], [4.933, 9.41, 14.348]]}, "run_times": ["melt and quench of 2 cells with the learned potential PET-MAD, 64 runs (166 atoms): 2,324 to 5,666 s each on 4 vCPUs (AMD EPYC, Intel Xeon).", "r²SCAN relaxation, 128 runs (166 atoms): 115 to 806 s each on 16 vCPUs (AMD EPYC, Intel Xeon).", "HSE06 single point, 4 runs (166 atoms): 637 to 804 s each on 16 vCPUs (AMD EPYC, Intel Xeon)."]}